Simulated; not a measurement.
{"material": "amorphous SiO₂/largely crystalline HfO₂ with an oxide layer of 75% Gd and 25% Th", "family": "dipole layers between amorphous silica and largely crystalline hafnia", "design": {"dopant": "Gd", "codopant": "Th", "share": 25}, "added_cations_1e14_per_cm2": {"Gd": 5.44, "Th": 1.81}, "method": "Learned potentials made this structure. NEP89 quenched the two films, and PET-MAD relaxed them, and then, with every mass set to 25 u, melted the middle of the stack at 5000 K, held it at 3200 K for 4.5 ps, cooled it to 1400 K in 9 ps and then to 100 K, and relaxed it. r²SCAN in VASP at 420 eV (PAW, Γ point, dipole correction) then relaxed it for up to 12 steps, towards 0.12 eV/Å. Atoms tagged 0 stayed where the potentials put them, and those tagged 2 moved as one body. A threshold shift is the vacuum step of a blank, which is the same stack with a layer of HfO₂, less this stack's. The learned potential is poor for open 4f shells, so it melted Y in place of Gd, and only the DFT relaxation tells the two apart. There Gd is trivalent, with its 4f electrons held in the core, so their levels are left out of the gap. Our DFT code has no PAW file of Eu, Gd or Yb with 4f in the core, so VASP calculated these cells. The undoped ones are our DFT code's.", "check_against_measurements": "This method missed its check: for six elements, differences between mean shifts were 0.32 V off, where 0.25 was allowed and predicting no change gives 0.44. That supports a large change's direction, and not its size. The other quantities are unchecked. Measured with Gd alone, in other stacks: about −0.35 V from a cap of unknown dose, though +0.11 V without the gate's silicon overlayer (Caraveo-Frescas et al., Applied Physics Letters, 2012). No measured shift was compared for Th.", "limits": "There is no silicon channel, gate metal or fixed charge, and the layer was put at the interface by hand. The potentials have no explicit long-range electrostatics. PET-MAD's energies favour large dipoles more than r²SCAN's do, so it probably exaggerates differences between layers. The slab's free faces can set its gap. The melt's height is fixed by an assumed volume for each oxide, which the added thickness mostly repeats.", "note": "This is one small glass. Its step scatters from glass to glass by 0.6 to 1.2 V, depending on the layer, so only the mean of many is a prediction. A state's shares are of its weight inside VASP's PAW spheres, and another division would give other shares.", "zero_of_the_shifts": "The blank only adds HfO₂ to HfO₂, which should shift nothing, yet its vacuum step lies 0.26 ± 0.05 V from that of the stack with no layer, for an unknown cause. So the zero of these shifts is unsure by about that much, and those from the blank were mostly more negative than the measured ones.", "threshold_shift_of_all_cells_V": {"mean": -0.355, "standard_error": 0.073, "cells": 128, "mean_from_the_stack_with_no_layer": -0.09}, "r2SCAN": {"vacuum_step_hafnia_less_silica_eV": -1.274, "slab_gap_eV": 4.093, "highest_filled_state_shares": {"O": 0.91, "Si": 0.0, "Hf": 0.03, "Gd": 0.03, "Th": 0.02}, "lowest_empty_state_shares": {"O": 0.14, "Si": 0.0, "Hf": 0.85, "Gd": 0.0, "Th": 0.0}, "threshold_shift_V": -0.143, "largest_force_left_eV_per_angstrom": 0.119, "dopants": {"Gd": {"effective_coordination_number": 5.72, "oxygen_bond_angstrom": 2.315, "share_of_its_oxygens_on_Si": 0.5, "share_of_its_oxygens_on_Hf": 0.63}, "Th": {"effective_coordination_number": 6.84, "oxygen_bond_angstrom": 2.411, "share_of_its_oxygens_on_Si": 0.25, "share_of_its_oxygens_on_Hf": 0.67}}, "Si_O_Si_bridges": 39, "oxygens_on_one_Si": 18, "O_O_bonds": 0}, "structure_from_the_learned_potentials": {"cell_angstrom": [10.5, 10.5, 30.0], "elements": "O O O O O O Si O O O O O Si Si O O Si O O Si O O Si Si O O O Si O Si Si O O O O O Si O O O Si O O Si Si Si O Si Si Si Si Si O O Si Si O O O O O Si O O Si O O O O O O O Hf O Hf Hf O Hf Hf Hf O Hf O O O O O O O Hf Hf O Hf Hf O O O O Hf O O O Hf O O O O Hf O O O O O Hf O O O Hf Hf Hf O Hf O O O Hf Hf O O O O O O O O O O Hf Hf O O O Hf O O O Gd Th O Gd O Gd O O O Th O Gd O Gd Gd O O O O", "tags": "110111010000111101000011111101010110011010100010111110011111100110000001211121212222122121212111212211212112111221112111122221221122122221211122111111111111111111111", "positions_angstrom": [[7.959, 2.878, 12.311], [2.963, 8.058, 11.522], [5.738, 10.232, 6.527], [5.694, 4.587, 12.873], [3.437, 3.306, 12.397], [4.077, 0.393, 11.038], [6.43, 6.566, 7.756], [1.313, 7.026, 14.425], [1.25, 0.537, 7.641], [0.655, 1.933, 5.52], [3.642, 8.702, 6.966], [6.142, 5.999, 9.277], [6.827, 5.612, 13.45], [4.889, 6.409, 10.175], [10.061, 1.348, 9.313], [4.884, 9.203, 12.919], [0.728, 7.141, 8.157], [2.253, 1.825, 9.683], [9.621, 7.134, 5.61], [8.644, 1.46, 8.495], [10.139, 5.967, 7.914], [3.02, 0.403, 5.848], [4.709, 3.97, 11.694], [2.821, 9.271, 15.659], [9.974, 8.688, 14.687], [0.585, 8.583, 12.155], [0.958, 7.424, 9.757], [8.29, 5.335, 15.978], [0.461, 9.756, 5.415], [4.22, 7.76, 12.477], [0.999, 1.764, 8.677], [4.14, 5.065, 10.651], [2.16, 6.698, 7.504], [1.082, 5.161, 12.689], [8.19, 5.81, 12.675], [4.944, 6.432, 7.041], [1.363, 0.512, 6.024], [7.739, 2.19, 9.656], [2.073, 9.435, 14.199], [7.773, 0.113, 8.269], [3.122, 0.432, 9.758], [8.379, 9.39, 6.098], [8.906, 1.011, 14.168], [7.14, 9.61, 7.155], [4.124, 10.233, 6.905], [3.674, 7.267, 7.676], [6.595, 0.67, 11.786], [10.28, 2.947, 6.505], [2.157, 5.754, 13.728], [0.796, 8.485, 13.773], [1.579, 8.464, 10.838], [7.085, 2.166, 11.147], [7.379, 4.615, 14.791], [0.056, 8.493, 7.561], [9.87, 8.713, 6.108], [5.086, 0.207, 12.279], [3.412, 0.21, 16.189], [2.566, 4.521, 14.735], [5.645, 2.914, 10.926], [6.174, 6.908, 14.142], [1.727, 2.802, 16.795], [9.252, 5.818, 6.558], [8.962, 2.128, 7.043], [5.391, 7.162, 11.506], [10.315, 1.557, 14.787], [9.746, 4.379, 5.914], [3.961, 7.389, 9.271], [6.796, 8.162, 7.819], [7.65, 5.815, 6.963], [4.055, 0.388, 8.398], [0.745, 3.134, 7.82], [1.961, 9.803, 9.989], [5.188, 6.762, 23.055], [8.821, 1.606, 20.945], [5.732, 7.378, 16.027], [5.14, 5.909, 19.114], [5.187, 2.878, 24.528], [6.921, 8.265, 20.497], [3.438, 4.174, 24.158], [0.158, 3.983, 16.901], [1.688, 2.878, 24.531], [6.939, 9.425, 24.156], [10.438, 0.395, 22.77], [6.938, 2.924, 22.574], [6.349, 4.376, 19.534], [5.19, 8.13, 24.526], [5.188, 0.07, 24.58], [8.472, 4.358, 17.254], [3.436, 2.923, 22.573], [1.705, 5.801, 19.314], [3.438, 9.424, 24.156], [3.678, 2.023, 18.518], [6.936, 4.174, 24.158], [10.474, 3.086, 20.448], [5.158, 7.005, 20.94], [0.038, 4.517, 18.917], [3.438, 0.396, 22.766], [1.69, 4.319, 20.726], [8.686, 6.76, 23.056], [10.441, 8.174, 22.57], [3.138, 9.934, 19.088], [8.503, 9.464, 20.464], [10.438, 9.422, 24.157], [1.709, 1.76, 20.805], [3.439, 5.646, 22.769], [8.682, 6.976, 20.946], [5.147, 2.044, 20.937], [1.687, 6.76, 23.054], [10.231, 1.999, 18.67], [8.676, 4.044, 20.655], [7.114, 1.337, 18.957], [8.688, 8.129, 24.527], [8.687, 0.071, 24.585], [7.051, 2.738, 20.461], [7.816, 6.815, 16.357], [10.427, 7.084, 18.832], [10.439, 2.922, 22.576], [8.977, 0.399, 19.1], [10.291, 8.31, 20.446], [3.327, 2.877, 20.365], [6.828, 7.054, 18.917], [5.189, 1.511, 23.055], [3.439, 8.173, 22.571], [1.688, 5.32, 24.581], [5.187, 5.32, 24.583], [3.103, 2.459, 14.105], [1.688, 1.51, 23.058], [8.689, 2.879, 24.531], [0.364, 9.982, 19.589], [1.222, 1.724, 13.951], [8.684, 5.32, 24.584], [6.936, 5.646, 22.768], [1.654, 7.314, 20.847], [6.941, 8.174, 22.57], [1.687, 8.128, 24.525], [6.94, 0.398, 22.768], [1.689, 0.069, 24.583], [3.602, 8.529, 20.339], [10.437, 4.174, 24.16], [4.583, 2.9, 15.436], [3.532, 4.573, 19.113], [8.977, 9.558, 17.658], [8.69, 1.511, 23.059], [10.436, 5.646, 22.77], [1.544, 5.545, 17.209], [6.274, 9.142, 16.691], [6.616, 2.318, 14.42], [1.63, 0.65, 17.886], [1.662, 8.94, 16.767], [3.491, 4.162, 16.807], [3.408, 7.116, 18.975], [8.494, 5.56, 19.192], [5.445, 9.45, 19.932], [9.949, 3.138, 15.105], [5.096, 5.781, 17.088], [5.296, 0.405, 17.766], [9.861, 5.531, 15.528], [8.336, 9.997, 15.689], [10.491, 0.694, 16.142], [0.108, 7.474, 16.561], [9.658, 4.332, 13.148], [6.794, 1.118, 16.122], [3.579, 6.527, 13.352], [4.749, 1.231, 13.498], [3.933, 8.124, 15.66]]}, "structure_after_r2SCAN": {"cell_angstrom": [10.5, 10.5, 30.0], "elements": "O O O O O O Si O O O O O Si Si O O Si O O Si O O Si Si O O O Si O Si Si O O O O O Si O O O Si O O Si Si Si O Si Si Si Si Si O O Si Si O O O O O Si O O Si O O O O O O O Hf O Hf Hf O Hf Hf Hf O Hf O O O O O O O Hf Hf O Hf Hf O O O O Hf O O O Hf O O O O Hf O O O O O Hf O O O Hf Hf Hf O Hf O O O Hf Hf O O O O O O O O O O Hf Hf O O O Hf O O O Gd Th O Gd O Gd O O O Th O Gd O Gd Gd O O O O", "tags": "110111010000111101000011111101010110011010100010111110011111100110000001211121212222122121212111212211212112111221112111122221221122122221211122111111111111111111111", "positions_angstrom": [[7.993, 3.079, 12.181], [2.992, 8.131, 11.536], [5.738, 10.232, 6.527], [5.717, 4.727, 12.841], [3.479, 3.378, 12.47], [4.106, 0.502, 11.031], [6.43, 6.566, 7.756], [1.39, 7.267, 14.364], [1.25, 0.537, 7.641], [0.655, 1.933, 5.52], [3.642, 8.702, 6.966], [6.142, 5.999, 9.277], [6.816, 5.834, 13.344], [4.9, 6.443, 10.181], [10.057, 1.354, 9.318], [4.948, 9.319, 12.862], [0.728, 7.141, 8.157], [2.256, 1.858, 9.67], [9.621, 7.134, 5.61], [8.644, 1.46, 8.495], [10.139, 5.967, 7.914], [3.02, 0.403, 5.848], [4.704, 4.055, 11.711], [2.863, 9.606, 15.523], [10.038, 8.945, 14.599], [0.601, 8.729, 12.073], [0.985, 7.443, 9.747], [8.348, 5.626, 15.838], [0.461, 9.756, 5.415], [4.281, 7.869, 12.47], [0.999, 1.764, 8.677], [4.105, 5.14, 10.677], [2.16, 6.698, 7.504], [1.152, 5.437, 12.584], [8.152, 6.032, 12.517], [4.944, 6.432, 7.041], [1.363, 0.512, 6.024], [7.718, 2.25, 9.588], [2.114, 9.682, 14.061], [7.773, 0.113, 8.269], [3.148, 0.481, 9.759], [8.379, 9.39, 6.098], [8.905, 1.29, 14.069], [7.14, 9.61, 7.155], [4.124, 10.233, 6.905], [3.674, 7.267, 7.676], [6.619, 0.833, 11.793], [10.28, 2.947, 6.505], [2.194, 5.942, 13.696], [0.847, 8.7, 13.68], [1.621, 8.507, 10.801], [7.096, 2.299, 11.088], [7.428, 4.883, 14.682], [0.056, 8.493, 7.561], [9.87, 8.713, 6.108], [5.112, 0.341, 12.274], [3.387, 0.608, 15.97], [2.518, 4.683, 14.698], [5.643, 3.031, 10.899], [6.17, 7.122, 14.071], [1.746, 3.075, 16.666], [9.252, 5.818, 6.558], [8.962, 2.128, 7.043], [5.425, 7.236, 11.479], [10.32, 1.828, 14.683], [9.746, 4.379, 5.914], [3.961, 7.389, 9.271], [6.796, 8.162, 7.819], [7.65, 5.815, 6.963], [4.055, 0.388, 8.398], [0.745, 3.134, 7.82], [2.017, 9.826, 9.939], [5.228, 7.197, 22.925], [8.852, 2.003, 20.836], [5.777, 7.692, 15.941], [5.181, 6.294, 19.019], [5.227, 3.313, 24.398], [6.958, 8.649, 20.374], [3.477, 4.609, 24.028], [0.236, 4.322, 16.73], [1.728, 3.314, 24.401], [6.979, 9.86, 24.026], [10.478, 0.83, 22.64], [6.977, 3.36, 22.444], [6.392, 4.758, 19.399], [5.23, 8.566, 24.396], [5.227, 0.506, 24.45], [8.571, 4.648, 17.108], [3.476, 3.359, 22.443], [1.746, 6.165, 19.206], [3.478, 9.86, 24.026], [3.705, 2.427, 18.393], [6.975, 4.61, 24.028], [10.514, 3.462, 20.314], [5.202, 7.413, 20.829], [0.12, 4.838, 18.757], [3.478, 0.832, 22.636], [1.703, 4.708, 20.618], [8.726, 7.196, 22.926], [10.481, 8.61, 22.44], [3.179, 10.3, 18.965], [8.535, 9.844, 20.383], [10.478, 9.857, 24.027], [1.751, 2.16, 20.701], [3.479, 6.082, 22.639], [8.71, 7.372, 20.824], [5.185, 2.464, 20.828], [1.727, 7.196, 22.924], [10.272, 2.316, 18.588], [8.726, 4.418, 20.503], [7.144, 1.717, 18.87], [8.728, 8.565, 24.397], [8.727, 0.506, 24.455], [7.085, 3.136, 20.339], [7.856, 7.098, 16.255], [10.498, 7.425, 18.753], [10.479, 3.357, 22.446], [8.99, 0.774, 19.04], [10.326, 8.681, 20.336], [3.366, 3.257, 20.252], [6.844, 7.444, 18.795], [5.229, 1.946, 22.926], [3.479, 8.609, 22.441], [1.727, 5.755, 24.451], [5.227, 5.756, 24.453], [3.134, 2.55, 14.188], [1.728, 1.946, 22.928], [8.729, 3.315, 24.401], [0.398, 10.356, 19.53], [1.233, 1.927, 13.866], [8.724, 5.755, 24.454], [6.976, 6.082, 22.638], [1.701, 7.699, 20.736], [6.981, 8.61, 22.44], [1.727, 8.564, 24.395], [6.98, 0.834, 22.638], [1.729, 0.505, 24.454], [3.64, 8.908, 20.21], [10.477, 4.61, 24.03], [4.664, 3.13, 15.402], [3.59, 4.965, 19.084], [9.029, 9.892, 17.643], [8.73, 1.947, 22.929], [10.475, 6.082, 22.64], [1.608, 5.882, 17.097], [6.31, 9.453, 16.614], [6.687, 2.564, 14.288], [1.622, 0.967, 17.795], [1.73, 9.282, 16.662], [3.57, 4.424, 16.767], [3.452, 7.491, 18.865], [8.54, 5.939, 19.021], [5.49, 9.82, 19.776], [9.981, 3.417, 14.979], [5.119, 6.137, 17.012], [5.351, 0.777, 17.626], [9.907, 5.827, 15.357], [8.385, 10.251, 15.63], [10.474, 0.988, 16.059], [0.191, 7.758, 16.471], [9.695, 4.586, 12.972], [6.87, 1.421, 16.073], [3.657, 6.656, 13.38], [4.774, 1.341, 13.511], [4.006, 8.488, 15.563]]}, "run_times": ["melt and quench of 2 cells with the learned potential PET-MAD, 64 runs (165 atoms): 2,091 to 6,829 s each on 4 vCPUs (AMD EPYC, Intel Xeon).", "r²SCAN relaxation in VASP, 128 runs (165 atoms): 1,042 to 4,880 s each on 16 vCPUs (AMD EPYC, Intel Xeon).", "HSE06 single point in VASP, 4 runs (165 atoms): 1,781 to 2,546 s each on 16 vCPUs (AMD EPYC)."]}